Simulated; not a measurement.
{"formula": "PdV2S5", "space_group": "C2/m", "property": "electric field gradients and quadrupole couplings", "method": {"name": "r²SCAN", "program": "dft", "known_error": "In our tests on 74 crystals, none a known magnet or with a U, 83 quadrupole couplings lay typically 10% from the measured ones, but small ones can be far off, and in four salts with nearly degenerate d orbitals Fe's Mössbauer splittings were mostly 1.6 to 3 times too large."}, "notes": ["The gradients are for atoms at rest. Vzz is the tensor's principal value of largest size. A coupling is the size of eQVzz/h, for the isotope's tabulated quadrupole moment Q (Stone, IAEA, INDC(NDS)-0833, 2021). A site's number counts its element's sites in the structure's order.", "The gradients are those of the magnetic state, whose order, uneven filling of the orbitals or slight distortion can give a site a gradient or an asymmetry that the structure's symmetry forbids. Where it makes a site's atoms differ, the largest is given. An NQR line leaves out the hyperfine field of that order, which would split it.", "The remaining notes are on the crystal's structure and ground state.", "Without a U, r²SCAN can turn an insulating sulfide or selenide with moments into a metal, as r²SCAN did GaV₄S₈ in our tests, though most such metals had no gap in HSE06 either.", "r²SCAN can give a metal moments that are too large, or that the real one lacks, and can choose the wrong order."], "caution": "Some of these results are doubtful; see the notes after them.", "structure": {"cell": {"a": 12.271, "b": 3.138, "c": 15.633, "beta": 110.76}, "sites": [["Pd", "2a", 0, 0, 0], ["Pd", "2c", 0, 0, 0.5], ["V", "4i", 0.1418, 0, 0.3761], ["V", "4i", 0.4334, 0, 0.8166], ["S", "4i", 0.0802, 0, 0.8855], ["S", "4i", 0.1686, 0, 0.1292], ["S", "4i", 0.2636, 0, 0.6862], ["S", "4i", 0.3508, 0, 0.5001], ["S", "4i", 0.5064, 0, 0.6961]], "relaxed_in": "r²SCAN", "starting_structure": "a guess, made by putting other elements into another crystal's structure, and relaxing or resizing it with learned potentials"}, "values": {"sites": {"Pd1": {"Vzz_1e21_V_per_m2": null}, "Pd2": {"Vzz_1e21_V_per_m2": null}, "V1": {"Vzz_1e21_V_per_m2": 0.86, "asymmetry": 0.84, "Vzz_axis": "along b", "isotope": "51V", "quadrupole_coupling_size_MHz": 1.08, "highest_NQR_line_MHz": 0.214}, "V2": {"Vzz_1e21_V_per_m2": 4.56, "asymmetry": 0.93, "Vzz_axis": "at 41° to its shortest bond (to S)", "isotope": "51V", "quadrupole_coupling_size_MHz": 5.73, "highest_NQR_line_MHz": 1.11}, "S1": {"Vzz_1e21_V_per_m2": -5.64, "asymmetry": 1.0, "isotope": "33S", "quadrupole_coupling_size_MHz": 9.47, "highest_NQR_line_MHz": 5.46}, "S2": {"Vzz_1e21_V_per_m2": -5.65, "asymmetry": 0.92, "isotope": "33S", "quadrupole_coupling_size_MHz": 9.49, "highest_NQR_line_MHz": 5.37}, "S3": {"Vzz_1e21_V_per_m2": -5.5, "asymmetry": 0.42, "isotope": "33S", "quadrupole_coupling_size_MHz": 9.23, "highest_NQR_line_MHz": 4.75}, "S4": {"Vzz_1e21_V_per_m2": 4.28, "asymmetry": 0.61, "isotope": "33S", "quadrupole_coupling_size_MHz": 7.18, "highest_NQR_line_MHz": 3.81}, "S5": {"Vzz_1e21_V_per_m2": -3.12, "asymmetry": 0.76, "isotope": "33S", "quadrupole_coupling_size_MHz": 5.23, "highest_NQR_line_MHz": 2.86}}}, "ground_state": {"method": "r²SCAN", "program": "dft", "energy_above_hull_meV_per_atom": 74, "magnetic_order": "antiferromagnetic", "kind_of_order_is_decided_in_this_method": false}, "notes_on_the_results": {"notes": ["In 10²¹ V/m², Vzz comes out as −0.92 (asymmetry 0.19) at Pd1 and −2.23 (asymmetry 0.08) at Pd2. That isn't given as a value, since it's what is left of large parts that cancel, on which our codes have disagreed.", "By Löwdin's projections, V1's d orbitals hold 3.83 electrons, and dxy + dx²−y² − (dxz + dyz)/2 − dz² is +0.18, with z along the axis of Vzz; V2's d orbitals hold 3.81 electrons, and dxy + dx²−y² − (dxz + dyz)/2 − dz² is +0.15, with z along the axis of Vzz. These counts move charge from anions to cations, so they compare only between sites with like neighbours, and to about 0.03 electron. A positive imbalance makes Vzz more positive, but uneven p orbitals, which aren't counted, often outweigh it.", "At S1, S2, S3, S4 and S5, a coarser mesh of k-points may change the gradient by up to a quarter, or by 0.04 × 10²¹ V/m² where it is small.", "Where the asymmetry is near 1, Vzz's sign and axis say little.", "The remaining notes are on the crystal's structure and ground state.", "The magnetic order is undecided, since the lowest states are too close to rank with confidence."]}, "run_times": {"this_property": ["r²SCAN single point with electric field gradients, 2 runs (32 atoms, spin-polarised): 52 s (108 k-points) and 77 s (216 k-points) on 16 vCPUs (AMD EPYC).", "r²SCAN single point (32 atoms, 192 k-points, spin-polarised): 3.2 min on 16 vCPUs (Intel Xeon).", "Together these used 86 vCPU-minutes."]}}